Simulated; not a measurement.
{"molecule": "SnCl2(thf)", "what": "The cross section and rate for the ionisation of dichloro(tetrahydrofuran)tin by electrons, with its polarisability, in the gas", "formula": "C4H8Cl2OSn", "ligands": {"thf": "tetrahydrofuran"}, "about": "Each species is calculated as one molecule in vacuum, in its lowest form found. Molecules are chosen to fill series, and some have never been made.", "series": ["The ions of MCl2(thf), in the gas", "The ions of SnCl2L (L neutral), in the gas"], "method": {"structure": "The lowest form found of the neutral, a singlet, from starts that the learned potential OrbMol-v2 proposed. It was relaxed in ωB97X-D3(BJ), in PySCF.", "cross_section": "The binary-encounter-Bethe (BEB) model of Kim and Rudd (Phys. Rev. A 50, 3954), a formula with no fitted constant, on the binding and kinetic energies of Hartree–Fock orbitals from PySCF 2.15.1. Those are in def2-TZVP. The level with the largest share (92%) of the orbital that ωB97X-D3(BJ)'s ion lacks is moved to ωB97M-V's vertical ionisation energy, as is any that lies above that, and the others keep Hartree–Fock's energies, which are often too deep. The rates depend strongly on those levels, so they're rougher than the peak. It's the total over all the ions that a collision gives, but leaves out excitation followed by autoionisation. Orbitals of like energies are listed together. Atoms beyond Ne have that basis uncontracted, and SBKJC core potentials, after Huo and Kim (Chem. Phys. Lett. 319, 576). Ionisation from those cores is left out.", "on_G₀W₀'s_levels": "The same sum, on ωB97X-D3(BJ)'s orbitals in that basis, with their binding energies from PySCF's G₀W₀ (density-fitted, by analytic continuation), and with no level moved. Each estimates a band of the photoelectron spectrum, without spin–orbit coupling, though beyond about 20 eV a real band often breaks up into satellites. Levels that DFT puts deeper than 40 eV only keep DFT's energies, and are marked so. A level's make-up is Löwdin's, in the free atoms' orbitals.", "dipole_and_polarisability": "ωB97M-V without its VV10 term, in PySCF, with all electrons in x2c-TZVPPall and diffuse functions. The polarisability is the electronic part alone, from the dipole in small static fields."}, "checks_against_measurements": ["On 13 measured peak cross sections of main-group molecules (etchants, CO2 and halides of Si, Ga, Ge and Sn), BEB on Hartree–Fock's levels is off by a mean of 1.54 Å² (20.6%), and it misses the limits that were set beforehand (20% in values, 50% in their differences, and 85% of those with the right sign). Its mean signed error is -9.8%, and its largest is 3.71 Å². Its differences between related molecules are 38% off, and 10 of the 11 that are clearly not zero have the right sign. On those 13, BEB on G₀W₀'s levels is off by 22.7%, and misses the limits too. On 7 more (alcohols, oxides of nitrogen and C2H2), which are too few to judge, the two are off by 12.5% and 20.6%, or 16.1% and 19.5% with a rough value for SiMe4.", "The rates, and the cross sections away from the peak, aren't checked.", "On 240 measured photoelectron bands up to 20 eV, of 50 small closed-shell molecules with no metal (matched in order), G₀W₀ is off by a mean of 0.24 eV (1.6%) and at most 1.0 eV, which passes the limit of 3% that was set beforehand. On 58 measured first bands of closed shells, many with heavy atoms, G₀W₀ is off by a mean of 0.15 eV (1.3%) and at most 0.5 eV, which passes the limit of 3% that was set beforehand. Radicals' aren't checked.", "On 16 measured polarisabilities (of hydrides, halides, three metallocenes and OsO4), ωB97M-V is off by a mean of 0.31 Å³ (3.6%), which passes the limit of 6% that was set beforehand, as do its trends. It had no case like this one, so this counts as unchecked."], "vertical_ionisation_energy_eV": {"ωB97M-V": 9.09, "PBE0-D3(BJ)": 8.95, "r²SCAN-D4": 8.88, "B2GP-PLYP-D3(BJ)": 9.1}, "Hartree–Fock_orbitals_[binding_eV,kinetic_eV,electrons]": [[9.2, 17.1, 2, "moved to the ionisation energy"], [11.3, 23.7, 2], [11.6, 23.3, 2], [11.9, 23.7, 2], [12.2, 22.0, 2], [12.7, 31.7, 2], [12.9, 37.4, 2], [13.7, 30.1, 2], [13.9, 37.5, 2], [14.4, 34.6, 2], [14.7, 37.2, 2], [16.0, 28.8, 2], [16.5, 35.5, 2], [17.0, 27.0, 2], [17.5, 39.6, 2], [19.6, 33.7, 2], [20.0, 32.9, 2], [23.0, 39.1, 4], [27.9, 28.7, 2], [28.1, 25.3, 2], [28.5, 14.1, 2], [29.8, 40.2, 2], [38.8, 66.4, 2], [307.0, 436.0, 8], [561.1, 794.4, 2]], "BEB_cross_section_Å²": {"10 eV": 0.214, "12 eV": 0.811, "15 eV": 3.15, "20 eV": 7.78, "30 eV": 14.4, "50 eV": 19.9, "70 eV": 20.9, "100 eV": 20.2, "200 eV": 15.9, "500 eV": 9.22, "1000 eV": 5.56}, "its_peak": {"eV": 72, "Å²": 21.0}, "BEB_rate_coefficient_for_Maxwellian_electrons_m³_per_s": {"kT = 2 eV": {"value": 5.4e-16, "with_the_methods'_highest_and_lowest_ionisation_energies": [5.4e-16, 5.8e-16]}, "kT = 3 eV": {"value": 4.3e-15, "with_the_methods'_highest_and_lowest_ionisation_energies": [4.3e-15, 4.5e-15]}, "kT = 5 eV": {"value": 2.8e-14, "with_the_methods'_highest_and_lowest_ionisation_energies": [2.8e-14, 2.9e-14]}, "kT = 10 eV": {"value": 1.5e-13, "with_the_methods'_highest_and_lowest_ionisation_energies": [1.5e-13, 1.5e-13]}}, "on_G₀W₀'s_levels": {"G₀W₀_levels_[binding_eV,kinetic_eV,electrons,make-up]": [[9.2, 19.1, 2, "42% Cl 3p, 32% Sn 5s"], [10.5, 24.0, 2, "99% Cl 3p"], [10.8, 24.6, 2, "95% Cl 3p"], [11.0, 28.2, 2, "81% Cl 3p"], [11.3, 29.1, 2, "61% Cl 3p"], [11.5, 38.9, 2, "42% Cl 3p, 32% O 2p"], [12.0, 22.5, 2, "80% Cl 3p"], [13.0, 30.0, 2, "51% C 2p, 43% H 1s"], [13.0, 40.4, 2, "69% C 2p"], [13.5, 35.3, 2, "72% C 2p, 22% H 1s"], [13.5, 40.2, 2, "37% C 2p, 27% O 2p"], [14.8, 32.7, 2, "42% C 2p, 22% H 1s"], [15.3, 31.8, 2, "31% C 2p"], [15.8, 27.3, 2, "63% C 2p, 30% H 1s"], [16.0, 36.3, 2, "36% C 2p, 26% O 2p"], [18.0, 31.6, 4, "46% C 2p, 24% O 2p"], [20.6, 40.3, 4, "30% C 2s, 29% C 2p"], [23.5, 17.8, 2, "82% Cl 3s"], [23.9, 15.0, 2, "80% Cl 3s"], [24.5, 36.9, 2, "44% C 2s"], [25.8, 41.7, 2, "53% C 2s"], [32.9, 66.0, 2, "58% O 2s"], [281.0, 435.5, 8, "99% C 1s", "DFT's"], [524.7, 793.8, 2, "100% O 1s", "DFT's"]], "BEB_cross_section_Å²": {"10 eV": 0.181, "12 eV": 1.2, "15 eV": 4.21, "20 eV": 9.58, "30 eV": 17.1, "50 eV": 22.8, "70 eV": 23.8, "100 eV": 22.8, "200 eV": 17.7, "500 eV": 10.2, "1000 eV": 6.13}, "its_peak": {"eV": 69, "Å²": 23.8}, "BEB_rate_coefficient_for_Maxwellian_electrons_m³_per_s": {"kT = 2 eV": 6.9e-16, "kT = 3 eV": 5.5e-15, "kT = 5 eV": 3.5e-14, "kT = 10 eV": 1.7e-13}, "agreement": "Its first level, at 9.17 eV, is 1% above ωB97M-V's vertical ionisation energy. Its peak is 13% above that on Hartree–Fock's levels, and its rate at kT = 3 eV is 28% above theirs."}, "in_ωB97M-V": {"dipole_moment_D": 5.48, "mean_polarisability_Å³": 18.0}, "atoms_in_ωB97X-D3(BJ)_Å": "Sn 0.000 0.000 0.000; Cl 1.521 -1.055 -1.535; Cl -1.076 1.429 -1.574; C 3.991 1.385 -0.010; C 3.529 2.668 -0.706; C 2.042 2.411 -0.902; O 1.653 1.599 0.249; C 2.834 1.104 0.936; H 4.083 0.565 -0.739; H 4.946 1.494 0.523; H 4.039 2.850 -1.663; H 3.692 3.543 -0.056; H 1.838 1.829 -1.812; H 1.411 3.309 -0.898; H 2.923 1.654 1.887; H 2.692 0.033 1.149", "run_times": ["ωB97X-D3(BJ) relaxations of a neutral species, with its vibrations, and its single points in four functionals and with spin–orbit coupling, and its ions at that structure, its Hartree–Fock orbitals and its dipole in small fields, in PySCF (16 atoms): 978 s on 8 vCPUs (AMD EPYC).", "ωB97X-D3(BJ) single points of a neutral and its cation, with the neutral's Hartree–Fock orbitals and G0W0 levels, in PySCF (16 atoms): 221 s on 8 vCPUs (AMD EPYC)."]}